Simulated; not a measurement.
{"formula": "CaCuAg2Al2", "space_group": "Cmmm", "property": "plasma frequency and Fermi velocity", "method": {"name": "r²SCAN", "program": "The DFT code and BoltzTraP2 26.3.1", "known_error": "In our tests on 28 metals, its plasma frequencies missed the measured ones by 13% in the median and were mostly too high, most of all in the magnets Fe and FeSn, at 1.7 and 2.6 times the measured."}, "notes": ["BoltzTraP2 interpolated the bands from 5819 irreducible k-points. The sums over the Fermi surface are at 300 K, without spin–orbit coupling. The plasma frequency is Drude's, unscreened. All electrons are taken to have one mean free path λ, which isn't calculated. Correlations that make electrons heavier are left out."], "values": {"plasma_frequency_eV": 5.24, "rms_fermi_velocity_1e5_m_per_s": 7.78, "resistivity_times_mean_free_path_1e-16_ohm_m2": 15.7, "lowest_plasma_frequency_eV": 4.07, "highest_plasma_frequency_eV": 6.45, "resistivity_times_mean_free_path_along_best_axis_1e-16_ohm_m2": 11.8, "resistivity_times_mean_free_path_along_worst_axis_1e-16_ohm_m2": 21.7}, "structure": {"cell": {"a": 5.768, "b": 9.192, "c": 4.171}, "sites": [["Ca", "2a", 0, 0, 0], ["Cu", "2c", 0.5, 0, 0.5], ["Ag", "4f", 0.25, 0.25, 0.5], ["Al", "4i", 0, 0.3505, 0]], "relaxed_in": "r²SCAN", "starting_structure": "a calculated one from the Open Quantum Materials Database"}, "ground_state": {"method": "r²SCAN", "program": "dft", "energy_above_hull_meV_per_atom": 39, "magnetic_order": "none"}, "notes_on_the_results": {"notes": ["The plasma frequency is 6.45 eV along c, 4.93 along b and 4.07 along a, with a root mean square of 5.24. On their own k-mesh, these sums have 0.32 states per eV and atom at the Fermi level.", "The resistivity times λ is 11.8 × 10⁻¹⁶ Ω m² along c, 16.6 along b and 21.7 along a, with a harmonic mean of 15.7."]}, "run_times": {"this_property": ["r²SCAN single point with band energies (6 atoms, 420 k-points, bands at 120 k-points): 13 s on 4 vCPUs (AMD EPYC).", "r²SCAN single point with band energies, 12 runs (6 atoms, 420 k-points): from 6 s (bands at 301 k-points) to 16 s (bands at 1,455 k-points) on 16 vCPUs (AMD EPYC), summing to 2.2 min.", "BoltzTraP2, band interpolation and Boltzmann transport, 4 runs (6 atoms, 4 bands): from 14 s (120 irreducible k-points) to 38 s (2,126 irreducible k-points) on 4 vCPUs (AMD EPYC), summing to 88 s.", "BoltzTraP2, band interpolation and Boltzmann transport (6 atoms, 4 bands, 5,819 irreducible k-points): 1.8 min on 32 vCPUs (AMD EPYC).", "Together these used 98 vCPU-minutes."]}}